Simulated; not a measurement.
{"material": "amorphous Si₇₀Y₃₀ oxynitride with 31% N", "nominal_atomic_percent": {"N": 19.08, "O": 42.48, "Si": 26.91, "Y": 11.53}, "how_its_cells_were_made": "The learned potential PET-MAD-S 1.6 cooled 6 melts of about 102 atoms (starting temperature 3800 to 4200 K) at 84 to 93 K/ps, with its pressure corrected to DFT's, to 45% of their starting temperature, and then to 300 K in a few ps. VASP, in r²SCAN+rVV10 without spin, then relaxed each glass's atoms and volume at 0 K. Springs kept the hot anions from pairing. So fast a quench leaves more disorder than a real glass has, and the composition may really crystallise or unmix.", "cell": "Number 4 of 6. One cell's values scatter about the glass's.", "atoms_in_the_cell": {"N": 18, "O": 43, "Si": 26, "Y": 12}, "structure": {"method": "A learned potential's quench, last relaxed in r²SCAN+rVV10 by our DFT code.", "cubic_cell_side_angstrom": 10.783, "positions_angstrom": {"N": [[7.89, 9.37, 4.93], [5.39, 8.09, 2.3], [2.8, 8.16, 3.52], [1.93, 10.48, 4.72], [9.23, 6.8, 5.43], [9.49, 5.85, 0.93], [6.84, 2.18, 9.84], [3.13, 7.9, 8.03], [1.2, 6.94, 1.69], [10.57, 8.83, 3.8], [5.05, 2.05, 6.61], [10.72, 4.36, 2.78], [10.23, 10.73, 6.0], [0.79, 8.29, 6.29], [5.82, 7.82, 8.14], [1.18, 5.93, 6.92], [5.0, 4.08, 4.5], [4.57, 3.38, 8.9]], "O": [[3.0, 1.17, 8.3], [0.43, 1.9, 8.52], [3.4, 1.94, 4.64], [1.62, 4.76, 0.68], [0.81, 7.76, 9.07], [9.15, 0.81, 9.74], [7.88, 3.27, 4.92], [1.9, 1.64, 10.69], [2.11, 4.42, 4.8], [7.2, 10.14, 9.39], [4.78, 2.01, 0.87], [0.25, 0.21, 1.47], [2.8, 10.2, 1.05], [4.2, 9.01, 5.73], [0.79, 6.48, 4.24], [6.7, 5.61, 2.55], [7.37, 3.19, 2.32], [4.88, 6.71, 4.56], [7.29, 7.22, 0.56], [7.74, 0.69, 6.52], [3.67, 5.83, 2.32], [2.3, 1.49, 2.49], [6.44, 5.41, 6.4], [8.94, 7.26, 9.36], [0.78, 2.22, 4.45], [7.34, 0.2, 1.03], [3.87, 5.45, 6.62], [8.2, 7.59, 2.98], [9.68, 3.31, 10.36], [8.97, 2.8, 7.83], [8.66, 9.04, 7.46], [2.52, 3.36, 7.13], [4.83, 9.4, 10.28], [5.07, 10.08, 7.73], [1.23, 10.3, 9.32], [3.41, 6.61, 10.64], [9.49, 8.75, 0.55], [4.47, 10.37, 3.7], [5.57, 4.38, 0.19], [8.66, 1.18, 3.63], [5.98, 1.68, 4.05], [10.3, 4.21, 5.31], [7.11, 5.1, 8.91]], "Si": [[1.55, 7.5, 7.64], [3.3, 9.51, 4.4], [0.67, 3.92, 4.21], [2.55, 6.04, 1.08], [8.91, 8.14, 4.38], [7.56, 0.72, 10.27], [5.85, 9.34, 9.03], [2.35, 4.79, 6.38], [8.67, 10.13, 6.26], [0.23, 5.36, 1.46], [7.51, 2.28, 3.65], [4.44, 8.55, 7.3], [3.78, 2.47, 7.71], [5.1, 5.4, 5.49], [4.23, 7.21, 3.15], [5.32, 2.82, 10.33], [4.82, 2.54, 5.02], [2.06, 1.29, 4.07], [1.76, 0.67, 1.2], [1.13, 7.69, 3.22], [6.79, 7.18, 2.12], [1.65, 1.07, 9.19], [0.49, 9.66, 5.29], [0.17, 6.73, 5.72], [8.92, 7.26, 0.19], [9.76, 2.29, 9.16]], "Y": [[5.93, 10.64, 5.55], [7.92, 4.35, 0.14], [9.97, 9.32, 9.18], [9.64, 2.11, 5.82], [8.72, 5.07, 3.75], [9.24, 10.31, 2.21], [5.01, 10.44, 1.51], [6.84, 3.25, 7.63], [2.59, 8.69, 10.17], [5.17, 3.92, 2.29], [7.84, 6.85, 7.53], [4.92, 5.73, 9.13]]}}, "density": {"method": "The volume that VASP's r²SCAN+rVV10 gave after the learned potential's quench.", "known_error": "It was 4% from the measured density (root mean square) in 45 oxide glasses and dense films.", "g_per_cm3": 3.63}, "thermal_conductivity": {"method": "Calculated by the harmonic theory of Allen and Feldman, in r²SCAN+rVV10 without spin, by our plane-wave PAW DFT code. That relaxed the cell's atoms again at its volume, to 0.003 eV/Å, and found its force constants by perturbation theory, at 500 eV and Γ. They were interpolated to 4×4×4 wavevectors, with the long-ranged forces of the Born charges. A mode's diffusivity sums its couplings to the others by the heat flux, and we gave that sum's delta function a Gaussian's standard deviation of 1.5 meV, which is four spacings of the lower half of the modes. The modes have Bose–Einstein statistics, and the structure is frozen at every temperature. Anharmonicity, the long free paths of sound waves, any electrons' heat and a film's interfaces are left out.", "known_error": "It usually reads low, and it failed its check on films. For about 55 bulk oxide glasses at room temperature, it gave a median 0.8 of the measured value, and 0.65 to 1.1 for eight in ten. About a quarter of those were measured as diffusivities, which we multiplied by our own heat capacities. For 19 oxide and nitride films the median was 0.8 too, but that range was 0.5 to 1.6, and it predicted the changes between one laboratory's films no better than assuming none. In–Zn and In–Ga–Zn oxides read 0.45 to 0.75, and no oxide of Hf or Zr could be checked. Other temperatures are nearly unchecked, and the cold values can be much lower still, as Si₃N₄'s was at 100 K.", "at_300_k_w_per_m_k": 0.814, "along_x_y_and_z_at_300_k_w_per_m_k": [0.935, 0.75, 0.757], "by_temperature_w_per_m_k": {"100 K": 0.393, "150 K": 0.554, "200 K": 0.668, "250 K": 0.752, "300 K": 0.814, "400 K": 0.898, "500 K": 0.949, "600 K": 0.982}}, "dielectric_response": {"method": "Perturbation theory in r²SCAN+rVV10 by our DFT code, on a shifted 2×2×2 mesh, with the ions' part from the harmonic modes at Γ. One soft mode can dominate that part in a cell.", "known_error": "These weren't themselves checked against measurements. In 356 oxide cells both constants were a median 2% above those of a method in VASP, whose static constant erred by about 25% against measured oxides. That one was 1.6 to 1.8 times too high for five of nine films with much La or Zr, and only 0.4 to 0.6 of the four highest measured constants, those of Nb₂O₅, SrTa₂O₆, LaLuO₃ and a bismuth borate.", "electronic_dielectric_constant": 3.33, "static_dielectric_constant": 9.74, "mean_born_charges_e": {"N": -2.29, "O": -1.98, "Si": 3.16, "Y": 3.68}}, "run_times": ["r²SCAN+rVV10 relaxation, perturbation theory with a field and Allen–Feldman sums in our DFT code (99 atoms): 402 s on 16 vCPUs (AMD EPYC)."]}